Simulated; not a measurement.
{"series": "A free film of ZrO2, 6 layers of cations thick, with 4 in each, at its crystal's own lattice, with 2 × (H2O taken up) on each face of the cell, doped with 1 × (2 La for Zr and 1 O vacancy) in the cell", "what_changes": "the phase and its face", "about": "These values are gathered from the members' own records, and the series may have further members that aren't given here. A pair of members is compared in the methods that have both. The methods disagree on it if two put it in opposite orders, each by more than any stated margin, and it's otherwise too close to tell if one is within that margin. Signs are counted likewise. A percentage is null where the mean size is within the margin. Agreement between methods doesn't show that they're right.", "quantities": [{"quantity": "the segregation energy from the middle to the top layer, in eV for each atom of the first-named dopant", "methods_and_checks": ["Single points, in VASP unless another code is named, on r²SCAN+rVV10 structures that the learned potential PET-MAD searched, at 0 K with static nuclei. One-shot HSE06 is HSE06's energy and levels on r²SCAN+rVV10's orbitals, without self-consistency. Each member is in the lowest form that was found to keep its phase and its dopants' depth, and their sites in those needn't be alike. r²SCAN+rVV10's segregation energies, against 4 estimated from annealed surfaces (Y in ZrO2 and Al2O3, Ca in MgO and Mg in Al2O3): 143% off on average (our mark is 50%), and 3 are too large in size; 4 of 4 have the right sign. This missed our marks. Their trends across dopants, and the solution energies, are unchecked. A search with twice the effort, from another seed, found a lower form, by over 0.05 eV a cell, in 3 of 35 of the dopants' depths that keep their phase. The largest gain was 1.05 eV a cell, or 70% of their mean solution energy."], "members": [{"member": "monoclinic (P2₁/c), (-111)", "note": "Its record lists doubts.", "r²SCAN+rVV10": -1.087, "r²SCAN": -1.113, "PBEsol": -1.042, "LDA": -1.028, "one-shot HSE06": -1.158}, {"member": "tetragonal (P4₂/nmc), (101)", "note": "Its record lists doubts.", "r²SCAN+rVV10": -0.749, "r²SCAN": -0.663, "PBEsol": -0.7, "LDA": -0.886, "one-shot HSE06": -0.683}], "agreement": {"margin": 0.03, "all methods": {"on_each_member's_sign": {"agree": 2, "disagree": 0}, "on_each_pair's_order": {"agree": 1, "disagree": 0}}, "r²SCAN against r²SCAN+rVV10": {"on_each_member's_sign": {"agree": 2, "disagree": 0}, "on_each_pair's_order": {"agree": 1, "disagree": 0}, "mean_difference": 0.03, "mean_absolute_difference_as_percent_of_the_mean_size": 6.1, "mean_absolute_difference_in_changes_between_members_as_percent_of_their_mean_size": 33.1}, "PBEsol against r²SCAN+rVV10": {"on_each_member's_sign": {"agree": 2, "disagree": 0}, "on_each_pair's_order": {"agree": 1, "disagree": 0}, "mean_difference": 0.047, "mean_absolute_difference_as_percent_of_the_mean_size": 5.1, "mean_absolute_difference_in_changes_between_members_as_percent_of_their_mean_size": 1.2}, "LDA against r²SCAN+rVV10": {"on_each_member's_sign": {"agree": 2, "disagree": 0}, "on_each_pair's_order": {"agree": 1, "disagree": 0}, "mean_difference": -0.039, "mean_absolute_difference_as_percent_of_the_mean_size": 10.7, "mean_absolute_difference_in_changes_between_members_as_percent_of_their_mean_size": 58.0}, "one-shot HSE06 against r²SCAN+rVV10": {"on_each_member's_sign": {"agree": 2, "disagree": 0}, "on_each_pair's_order": {"agree": 1, "disagree": 0}, "mean_difference": -0.0025, "mean_absolute_difference_as_percent_of_the_mean_size": 7.5, "mean_absolute_difference_in_changes_between_members_as_percent_of_their_mean_size": 40.5}}}, {"quantity": "the segregation energy from the middle to the second layer, in eV for each atom of the first-named dopant", "methods_and_checks": ["Single points, in VASP unless another code is named, on r²SCAN+rVV10 structures that the learned potential PET-MAD searched, at 0 K with static nuclei. One-shot HSE06 is HSE06's energy and levels on r²SCAN+rVV10's orbitals, without self-consistency. Each member is in the lowest form that was found to keep its phase and its dopants' depth, and their sites in those needn't be alike. r²SCAN+rVV10's segregation energies, against 4 estimated from annealed surfaces (Y in ZrO2 and Al2O3, Ca in MgO and Mg in Al2O3): 143% off on average (our mark is 50%), and 3 are too large in size; 4 of 4 have the right sign. This missed our marks. Their trends across dopants, and the solution energies, are unchecked. A search with twice the effort, from another seed, found a lower form, by over 0.05 eV a cell, in 3 of 35 of the dopants' depths that keep their phase. The largest gain was 1.05 eV a cell, or 70% of their mean solution energy."], "members": [{"member": "monoclinic (P2₁/c), (-111)", "note": "Its record lists doubts.", "r²SCAN+rVV10": -0.17, "r²SCAN": -0.195, "PBEsol": -0.237, "LDA": -0.253, "one-shot HSE06": -0.264}, {"member": "tetragonal (P4₂/nmc), (101)", "note": "Its record lists doubts.", "r²SCAN+rVV10": -0.301, "r²SCAN": -0.227, "PBEsol": -0.325, "LDA": -0.471, "one-shot HSE06": -0.222}], "agreement": {"margin": 0.03, "all methods": {"on_each_member's_sign": {"agree": 2, "disagree": 0}, "on_each_pair's_order": {"agree": 0, "disagree": 1}}, "r²SCAN against r²SCAN+rVV10": {"on_each_member's_sign": {"agree": 2, "disagree": 0}, "on_each_pair's_order": {"agree": 1, "disagree": 0}, "mean_difference": 0.0245, "mean_absolute_difference_as_percent_of_the_mean_size": 21.0, "mean_absolute_difference_in_changes_between_members_as_percent_of_their_mean_size": 75.6}, "PBEsol against r²SCAN+rVV10": {"on_each_member's_sign": {"agree": 2, "disagree": 0}, "on_each_pair's_order": {"agree": 1, "disagree": 0}, "mean_difference": -0.0455, "mean_absolute_difference_as_percent_of_the_mean_size": 19.3, "mean_absolute_difference_in_changes_between_members_as_percent_of_their_mean_size": 32.8}, "LDA against r²SCAN+rVV10": {"on_each_member's_sign": {"agree": 2, "disagree": 0}, "on_each_pair's_order": {"agree": 1, "disagree": 0}, "mean_difference": -0.127, "mean_absolute_difference_as_percent_of_the_mean_size": 53.7, "mean_absolute_difference_in_changes_between_members_as_percent_of_their_mean_size": 66.4}, "one-shot HSE06 against r²SCAN+rVV10": {"on_each_member's_sign": {"agree": 2, "disagree": 0}, "on_each_pair's_order": {"agree": 0, "disagree": 1}, "mean_difference": -0.0075, "mean_absolute_difference_as_percent_of_the_mean_size": 36.7, "mean_absolute_difference_in_changes_between_members_as_percent_of_their_mean_size": 132.1}}}, {"quantity": "the segregation energy from the second to the top layer, in eV for each atom of the first-named dopant", "methods_and_checks": ["Single points, in VASP unless another code is named, on r²SCAN+rVV10 structures that the learned potential PET-MAD searched, at 0 K with static nuclei. One-shot HSE06 is HSE06's energy and levels on r²SCAN+rVV10's orbitals, without self-consistency. Each member is in the lowest form that was found to keep its phase and its dopants' depth, and their sites in those needn't be alike. r²SCAN+rVV10's segregation energies, against 4 estimated from annealed surfaces (Y in ZrO2 and Al2O3, Ca in MgO and Mg in Al2O3): 143% off on average (our mark is 50%), and 3 are too large in size; 4 of 4 have the right sign. This missed our marks. Their trends across dopants, and the solution energies, are unchecked. A search with twice the effort, from another seed, found a lower form, by over 0.05 eV a cell, in 3 of 35 of the dopants' depths that keep their phase. The largest gain was 1.05 eV a cell, or 70% of their mean solution energy."], "members": [{"member": "monoclinic (P2₁/c), (-111)", "note": "Its record lists doubts.", "r²SCAN+rVV10": -0.917, "r²SCAN": -0.917, "PBEsol": -0.806, "LDA": -0.774, "one-shot HSE06": -0.894}, {"member": "tetragonal (P4₂/nmc), (101)", "note": "Its record lists doubts.", "r²SCAN+rVV10": -0.448, "r²SCAN": -0.436, "PBEsol": -0.375, "LDA": -0.415, "one-shot HSE06": -0.461}], "agreement": {"margin": 0.03, "all methods": {"on_each_member's_sign": {"agree": 2, "disagree": 0}, "on_each_pair's_order": {"agree": 1, "disagree": 0}}, "r²SCAN against r²SCAN+rVV10": {"on_each_member's_sign": {"agree": 2, "disagree": 0}, "on_each_pair's_order": {"agree": 1, "disagree": 0}, "mean_difference": 0.006, "mean_absolute_difference_as_percent_of_the_mean_size": 0.9, "mean_absolute_difference_in_changes_between_members_as_percent_of_their_mean_size": 2.6}, "PBEsol against r²SCAN+rVV10": {"on_each_member's_sign": {"agree": 2, "disagree": 0}, "on_each_pair's_order": {"agree": 1, "disagree": 0}, "mean_difference": 0.092, "mean_absolute_difference_as_percent_of_the_mean_size": 13.5, "mean_absolute_difference_in_changes_between_members_as_percent_of_their_mean_size": 8.1}, "LDA against r²SCAN+rVV10": {"on_each_member's_sign": {"agree": 2, "disagree": 0}, "on_each_pair's_order": {"agree": 1, "disagree": 0}, "mean_difference": 0.088, "mean_absolute_difference_as_percent_of_the_mean_size": 12.9, "mean_absolute_difference_in_changes_between_members_as_percent_of_their_mean_size": 23.5}, "one-shot HSE06 against r²SCAN+rVV10": {"on_each_member's_sign": {"agree": 2, "disagree": 0}, "on_each_pair's_order": {"agree": 1, "disagree": 0}, "mean_difference": 0.005, "mean_absolute_difference_as_percent_of_the_mean_size": 2.6, "mean_absolute_difference_in_changes_between_members_as_percent_of_their_mean_size": 7.7}}}, {"quantity": "the solution energy in the middle, against the dopants' and the host's own compounds, in eV for each atom of the first-named dopant", "methods_and_checks": ["Single points, in VASP unless another code is named, on r²SCAN+rVV10 structures that the learned potential PET-MAD searched, at 0 K with static nuclei. One-shot HSE06 is HSE06's energy and levels on r²SCAN+rVV10's orbitals, without self-consistency. Each member is in the lowest form that was found to keep its phase and its dopants' depth, and their sites in those needn't be alike. r²SCAN+rVV10's segregation energies, against 4 estimated from annealed surfaces (Y in ZrO2 and Al2O3, Ca in MgO and Mg in Al2O3): 143% off on average (our mark is 50%), and 3 are too large in size; 4 of 4 have the right sign. This missed our marks. Their trends across dopants, and the solution energies, are unchecked. A search with twice the effort, from another seed, found a lower form, by over 0.05 eV a cell, in 3 of 35 of the dopants' depths that keep their phase. The largest gain was 1.05 eV a cell, or 70% of their mean solution energy."], "members": [{"member": "monoclinic (P2₁/c), (-111)", "note": "Its record lists doubts.", "r²SCAN+rVV10": 0.88, "r²SCAN": 0.91, "PBEsol": 0.788, "LDA": 0.716, "one-shot HSE06": 0.891}, {"member": "tetragonal (P4₂/nmc), (101)", "note": "Its record lists doubts.", "r²SCAN+rVV10": 0.17, "r²SCAN": 0.11, "PBEsol": -0.003, "LDA": 0.014, "one-shot HSE06": -0.019}], "agreement": {"margin": 0.03, "all methods": {"on_each_member's_sign": {"agree": 1, "disagree": 0, "too_close_to_tell": 1}, "on_each_pair's_order": {"agree": 1, "disagree": 0}}, "r²SCAN against r²SCAN+rVV10": {"on_each_member's_sign": {"agree": 2, "disagree": 0}, "on_each_pair's_order": {"agree": 1, "disagree": 0}, "mean_difference": -0.015, "mean_absolute_difference_as_percent_of_the_mean_size": 8.6, "mean_absolute_difference_in_changes_between_members_as_percent_of_their_mean_size": 12.7}, "PBEsol against r²SCAN+rVV10": {"on_each_member's_sign": {"agree": 1, "disagree": 0, "too_close_to_tell": 1}, "on_each_pair's_order": {"agree": 1, "disagree": 0}, "mean_difference": -0.133, "mean_absolute_difference_as_percent_of_the_mean_size": 25.2, "mean_absolute_difference_in_changes_between_members_as_percent_of_their_mean_size": 11.4}, "LDA against r²SCAN+rVV10": {"on_each_member's_sign": {"agree": 1, "disagree": 0, "too_close_to_tell": 1}, "on_each_pair's_order": {"agree": 1, "disagree": 0}, "mean_difference": -0.16, "mean_absolute_difference_as_percent_of_the_mean_size": 30.5, "mean_absolute_difference_in_changes_between_members_as_percent_of_their_mean_size": 1.1}, "one-shot HSE06 against r²SCAN+rVV10": {"on_each_member's_sign": {"agree": 1, "disagree": 0, "too_close_to_tell": 1}, "on_each_pair's_order": {"agree": 1, "disagree": 0}, "mean_difference": -0.089, "mean_absolute_difference_as_percent_of_the_mean_size": 19.0, "mean_absolute_difference_in_changes_between_members_as_percent_of_their_mean_size": 28.2}}}, {"quantity": "the solution energy in the top layer, against the dopants' and the host's own compounds, in eV for each atom of the first-named dopant", "methods_and_checks": ["Single points, in VASP unless another code is named, on r²SCAN+rVV10 structures that the learned potential PET-MAD searched, at 0 K with static nuclei. One-shot HSE06 is HSE06's energy and levels on r²SCAN+rVV10's orbitals, without self-consistency. Each member is in the lowest form that was found to keep its phase and its dopants' depth, and their sites in those needn't be alike. r²SCAN+rVV10's segregation energies, against 4 estimated from annealed surfaces (Y in ZrO2 and Al2O3, Ca in MgO and Mg in Al2O3): 143% off on average (our mark is 50%), and 3 are too large in size; 4 of 4 have the right sign. This missed our marks. Their trends across dopants, and the solution energies, are unchecked. A search with twice the effort, from another seed, found a lower form, by over 0.05 eV a cell, in 3 of 35 of the dopants' depths that keep their phase. The largest gain was 1.05 eV a cell, or 70% of their mean solution energy."], "members": [{"member": "monoclinic (P2₁/c), (-111)", "note": "Its record lists doubts.", "r²SCAN+rVV10": -0.207, "r²SCAN": -0.203, "PBEsol": -0.255, "LDA": -0.312, "one-shot HSE06": -0.267}, {"member": "tetragonal (P4₂/nmc), (101)", "note": "Its record lists doubts.", "r²SCAN+rVV10": -0.579, "r²SCAN": -0.553, "PBEsol": -0.703, "LDA": -0.872, "one-shot HSE06": -0.702}], "agreement": {"margin": 0.03, "all methods": {"on_each_member's_sign": {"agree": 2, "disagree": 0}, "on_each_pair's_order": {"agree": 1, "disagree": 0}}, "r²SCAN against r²SCAN+rVV10": {"on_each_member's_sign": {"agree": 2, "disagree": 0}, "on_each_pair's_order": {"agree": 1, "disagree": 0}, "mean_difference": 0.015, "mean_absolute_difference_as_percent_of_the_mean_size": 3.8, "mean_absolute_difference_in_changes_between_members_as_percent_of_their_mean_size": 5.9}, "PBEsol against r²SCAN+rVV10": {"on_each_member's_sign": {"agree": 2, "disagree": 0}, "on_each_pair's_order": {"agree": 1, "disagree": 0}, "mean_difference": -0.086, "mean_absolute_difference_as_percent_of_the_mean_size": 21.9, "mean_absolute_difference_in_changes_between_members_as_percent_of_their_mean_size": 20.4}, "LDA against r²SCAN+rVV10": {"on_each_member's_sign": {"agree": 2, "disagree": 0}, "on_each_pair's_order": {"agree": 1, "disagree": 0}, "mean_difference": -0.199, "mean_absolute_difference_as_percent_of_the_mean_size": 50.6, "mean_absolute_difference_in_changes_between_members_as_percent_of_their_mean_size": 50.5}, "one-shot HSE06 against r²SCAN+rVV10": {"on_each_member's_sign": {"agree": 2, "disagree": 0}, "on_each_pair's_order": {"agree": 1, "disagree": 0}, "mean_difference": -0.0915, "mean_absolute_difference_as_percent_of_the_mean_size": 23.3, "mean_absolute_difference_in_changes_between_members_as_percent_of_their_mean_size": 16.9}}}, {"quantity": "the change in the top's vacuum level over the bottom's, with the dopants in the top layer, in eV", "methods_and_checks": ["Single points, in VASP unless another code is named, on r²SCAN+rVV10 structures that the learned potential PET-MAD searched, at 0 K with static nuclei. One-shot HSE06 is HSE06's energy and levels on r²SCAN+rVV10's orbitals, without self-consistency. Each member is in the lowest form that was found to keep its phase and its dopants' depth, and their sites in those needn't be alike. It hasn't been checked against measurements. A search with twice the effort, from another seed, found a lower form, by over 0.05 eV a cell, in 3 of 35 of the dopants' depths that keep their phase. The largest gain was 1.05 eV a cell, or 70% of their mean solution energy. With hydrogen on the faces, the levels depend on which of several nearly tied arrangements is lowest. In 33 of our first 94 watered films with several forms, those within 0.1 eV of each other differed by over 0.5 eV in the vacuum's step, and by up to 1.9 eV, or 30% of an ionisation energy. A doped film often has several nearly tied forms, and which is lowest can change the vacuum's step by 1 eV, or as much as its whole size."], "members": [{"member": "monoclinic (P2₁/c), (-111)", "note": "Its record lists doubts.", "r²SCAN+rVV10": -0.33, "r²SCAN": -0.34, "PBEsol": -0.31, "LDA": -0.29}, {"member": "tetragonal (P4₂/nmc), (101)", "note": "Its record lists doubts.", "r²SCAN+rVV10": -0.59, "r²SCAN": -0.59, "PBEsol": -0.57, "LDA": -0.55}], "agreement": {"margin": 0.05, "all methods": {"on_each_member's_sign": {"agree": 2, "disagree": 0}, "on_each_pair's_order": {"agree": 1, "disagree": 0}}, "r²SCAN against r²SCAN+rVV10": {"on_each_member's_sign": {"agree": 2, "disagree": 0}, "on_each_pair's_order": {"agree": 1, "disagree": 0}, "mean_difference": -0.005, "mean_absolute_difference_as_percent_of_the_mean_size": 1.1, "mean_absolute_difference_in_changes_between_members_as_percent_of_their_mean_size": 3.8}, "PBEsol against r²SCAN+rVV10": {"on_each_member's_sign": {"agree": 2, "disagree": 0}, "on_each_pair's_order": {"agree": 1, "disagree": 0}, "mean_difference": 0.02, "mean_absolute_difference_as_percent_of_the_mean_size": 4.3, "mean_absolute_difference_in_changes_between_members_as_percent_of_their_mean_size": 0.0}, "LDA against r²SCAN+rVV10": {"on_each_member's_sign": {"agree": 2, "disagree": 0}, "on_each_pair's_order": {"agree": 1, "disagree": 0}, "mean_difference": 0.04, "mean_absolute_difference_as_percent_of_the_mean_size": 8.7, "mean_absolute_difference_in_changes_between_members_as_percent_of_their_mean_size": 0.0}}}]}